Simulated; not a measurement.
{"material": "amorphous Si₂₂Se₇₈", "family": "selector and phase-change alloys", "design": {"base": "Se", "second": "Si", "second_percent": 22, "third": null, "third_percent": 0, "fourth": null, "fourth_percent": 0}, "nominal_atomic_percent": {"Se": 78.0, "Si": 22.0}, "method": "One cell of this glass, which learned potentials quenched from the melt and DFT then relaxed. One cell's values scatter about the glass's. The melts were cooled under a load, which was chosen to bring six trial glasses near their measured densities. So fast a quench leaves more disorder than a real glass has, and the composition may really crystallise or unmix. VASP then calculated the cells in r²SCAN+rVV10 at one k-point, without spin. A cell counts as relaxed if no force is over 0.15 eV/Å. A learned potential proposes how the ions follow a strain or a field, and directions in which it slides are pinned. That can leave one cell's modulus a fifth too high. The moduli are Voigt's averages, an upper bound. Neighbours are counted within 0.4 Å of the sum of their covalent radii but not across four-membered rings, and their means are over the atoms. The mean bond length averages each kind of bond's median. The formation energy is from the elements' crystals and molecules, whose runs had their own cutoff and k-meshes, with no correction. The electrons' responses are plain r²SCAN's. The spectrum is of independent electrons on a finer mesh, with the empty bands raised by HSE06's shift. Tauc's line is fitted where α is 100,000 to 400,000 per cm. The index is at 1550 nm, from that spectrum alone. The index leaves out the defects' absorption, below the Tauc gap or under 0.25 eV in r²SCAN. A nearly gapless cell's index can be a fifth from the others'.", "check_against_measurements": {"summary": "Against measurements on chalcogenide films and glasses, this method's mean error, and its root-mean-square error in a change, were: density 3% low and 4% (32 cases, and 1 with no value); Young's modulus 14% low and 20% (32 cases); index 7% high and 11% (18 cases); dielectric constant κ 4% high and 24% (8 cases, and 2 with no value); Tauc gap 22% low and 29% (27 cases). Over amorphous materials of all sorts, they were 1% high and 2% for 50 bond lengths, and 1% high and 13% for 53 coordination numbers. Between like materials the Tauc gap did no better than predicting no change. There were too few cases to judge dielectric constant κ. No formation energy or thermal conductivity was compared.", "properties": {"density": {"bar": "met", "least_change_taken_as_resolved": "10%"}, "Young's modulus": {"bar": "missed, with an error in a change of 20%, against a bar of 13% and 44% for predicting no change", "least_change_taken_as_resolved": "22%"}, "refractive index": {"bar": "missed, with an error in a change of 11%, against a bar of 3.5% and 22% for predicting no change", "least_change_taken_as_resolved": "13%"}, "mean bond length": {"bar": "missed, with an error in a change of 2.7% among films, against a bar of 2% and 22% for predicting no change", "least_change_taken_as_resolved": "4%"}, "mean coordination number": {"bar": "missed, with an error in a change of 13% (15% among films), against a bar of 10% and 69% for predicting no change", "least_change_taken_as_resolved": "17%"}}, "failed": {"Tauc gap, between like materials": "an error in a change of 29%, against a bar of 9% and 24% for predicting no change"}}, "atoms_in_the_cell": {"Se": 78, "Si": 22}, "density_g_per_cm3": 3.519, "youngs_modulus_gpa": 10.115, "mean_coordination": 2.44, "mean_bond_length_angstrom": 2.309, "formation_energy_ev_per_atom": -0.25, "bulk_modulus_gpa": 8.589, "shear_modulus_gpa": 3.879, "failures": [], "structure_from_the_learned_potential": {"cubic_cell_side_angstrom": 14.513, "positions_angstrom": {"Se": [[7.875, 2.654, 13.312], [1.866, 1.379, 0.5], [6.501, 5.037, 10.988], [9.623, 0.414, 1.656], [7.126, 13.413, 6.843], [13.82, 5.681, 5.652], [5.769, 0.47, 5.727], [7.921, 9.6, 14.252], [0.43, 9.272, 6.817], [7.947, 10.296, 5.188], [13.48, 2.644, 7.601], [10.734, 6.574, 12.371], [11.446, 10.571, 13.156], [12.322, 0.517, 10.154], [2.441, 13.411, 5.679], [10.379, 0.632, 6.688], [12.004, 9.789, 1.622], [11.67, 3.047, 4.18], [8.134, 0.548, 14.393], [13.541, 13.117, 0.523], [2.816, 6.704, 6.466], [13.424, 13.575, 6.811], [9.475, 6.493, 4.569], [8.946, 2.009, 7.977], [14.44, 11.186, 3.679], [8.427, 9.689, 2.939], [9.668, 2.946, 11.789], [8.003, 11.789, 13.572], [5.292, 14.213, 12.918], [14.266, 0.307, 3.491], [12.163, 11.249, 10.974], [12.861, 7.47, 12.735], [13.018, 2.504, 0.664], [10.428, 5.023, 8.885], [3.867, 6.492, 12.563], [7.377, 6.581, 1.306], [3.143, 4.447, 9.242], [11.556, 9.09, 5.268], [8.196, 4.515, 4.895], [4.035, 10.206, 6.996], [8.391, 6.12, 8.183], [10.146, 11.584, 7.763], [7.103, 9.92, 9.138], [8.38, 1.216, 3.506], [2.474, 8.44, 9.857], [5.056, 4.042, 2.844], [6.127, 9.26, 11.181], [1.613, 0.942, 4.714], [4.186, 10.705, 13.664], [9.731, 4.042, 1.425], [2.575, 12.731, 1.853], [0.673, 6.886, 9.898], [5.726, 1.315, 9.481], [6.864, 4.507, 8.701], [10.316, 12.482, 13.746], [0.849, 7.798, 3.378], [12.654, 6.031, 1.962], [14.364, 10.373, 10.895], [10.887, 12.388, 4.151], [3.805, 0.247, 6.979], [3.586, 7.128, 1.459], [3.667, 2.743, 12.212], [11.638, 8.565, 9.37], [11.287, 4.243, 12.794], [5.842, 8.747, 7.616], [0.827, 9.813, 0.198], [4.624, 3.642, 0.542], [1.056, 4.984, 14.159], [14.496, 3.525, 11.2], [5.805, 7.38, 4.367], [1.629, 0.875, 9.624], [7.949, 8.282, 12.256], [4.413, 12.332, 10.104], [11.828, 6.6, 8.014], [12.51, 11.695, 7.912], [1.696, 12.98, 12.68], [1.114, 3.879, 3.184], [8.123, 13.471, 10.386]], "Si": [[0.794, 14.174, 1.578], [5.91, 13.94, 10.761], [0.633, 3.222, 1.05], [4.27, 4.709, 11.204], [10.107, 10.839, 5.622], [0.814, 7.383, 5.6], [7.578, 0.298, 8.597], [14.074, 1.898, 9.677], [2.092, 2.891, 10.571], [11.88, 3.896, 2.074], [2.486, 8.662, 7.582], [14.349, 5.771, 3.423], [5.425, 6.242, 2.442], [13.507, 8.27, 10.641], [3.887, 12.515, 12.301], [13.898, 11.028, 1.457], [12.294, 0.722, 7.879], [7.845, 7.52, 3.329], [3.272, 5.428, 14.506], [2.222, 11.579, 14.413], [9.471, 3.222, 3.532], [12.243, 10.608, 3.728]]}}, "structure_relaxed_by_dft": {"cubic_cell_side_angstrom": 14.733, "positions_angstrom": {"Se": [[8.156, 2.661, 13.459], [1.744, 1.435, 0.405], [6.72, 4.949, 11.261], [9.867, 0.499, 1.681], [7.269, 13.623, 7.032], [14.16, 5.702, 5.717], [5.937, 0.43, 5.859], [7.83, 9.713, 14.385], [0.309, 9.36, 6.942], [8.057, 10.3, 5.19], [13.755, 2.513, 7.632], [10.833, 6.733, 12.575], [11.505, 10.609, 13.352], [12.775, 0.417, 10.28], [2.504, 13.736, 5.698], [10.563, 0.524, 6.964], [12.241, 9.984, 1.619], [11.861, 3.15, 4.206], [8.438, 0.599, 14.572], [13.73, 13.361, 0.555], [2.843, 6.948, 6.684], [13.478, 13.608, 6.829], [9.559, 6.598, 4.605], [9.133, 2.004, 8.167], [14.585, 11.421, 3.749], [8.512, 9.741, 2.92], [9.954, 3.019, 11.949], [8.062, 11.918, 13.736], [5.465, 14.452, 13.141], [14.548, 0.397, 3.558], [12.128, 11.282, 11.139], [12.98, 7.592, 12.876], [13.179, 2.652, 0.666], [10.699, 5.043, 8.969], [4.053, 6.508, 12.845], [7.402, 6.614, 1.305], [3.327, 4.618, 9.481], [11.753, 9.21, 5.29], [8.387, 4.576, 4.99], [3.879, 10.544, 7.237], [8.603, 6.144, 8.431], [10.213, 11.647, 7.795], [6.973, 10.105, 9.4], [8.602, 1.299, 3.51], [2.371, 8.739, 10.055], [5.085, 4.086, 2.888], [6.043, 8.921, 11.262], [1.773, 1.038, 4.632], [4.242, 10.982, 13.956], [9.916, 4.191, 1.463], [2.539, 13.041, 1.884], [0.7, 7.073, 10.243], [5.839, 1.306, 9.641], [7.071, 4.531, 8.921], [10.387, 12.494, 14.054], [0.895, 7.923, 3.492], [12.887, 6.169, 2.057], [14.388, 10.567, 11.055], [10.947, 12.46, 4.175], [3.91, 0.242, 7.054], [3.595, 7.139, 1.498], [3.72, 2.789, 12.396], [11.789, 8.606, 9.443], [11.47, 4.426, 12.989], [5.833, 9.199, 7.639], [0.863, 10.101, 0.244], [4.632, 3.646, 0.603], [1.097, 5.029, 14.276], [0.037, 3.609, 11.188], [5.886, 7.428, 4.39], [1.824, 1.002, 9.715], [7.996, 8.396, 12.406], [4.523, 12.555, 10.364], [12.045, 6.671, 8.071], [12.563, 11.79, 8.029], [1.786, 13.239, 12.883], [1.137, 3.981, 3.121], [8.254, 13.699, 10.563]], "Si": [[0.749, 14.464, 1.593], [6.04, 14.175, 10.965], [0.596, 3.324, 0.996], [4.47, 4.743, 11.454], [10.221, 10.884, 5.646], [0.842, 7.497, 5.723], [7.717, 0.319, 8.776], [14.433, 1.894, 9.726], [2.206, 3.019, 10.702], [12.073, 4.037, 2.115], [2.388, 8.901, 7.77], [14.621, 5.88, 3.476], [5.465, 6.283, 2.471], [13.634, 8.415, 10.785], [3.997, 12.782, 12.555], [14.113, 11.278, 1.507], [12.56, 0.612, 8.013], [7.917, 7.57, 3.324], [3.308, 5.448, 0.006], [2.262, 11.865, 14.656], [9.657, 3.334, 3.563], [12.404, 10.756, 3.754]]}}, "run_times": ["melt and quench on a learned NEP in LAMMPS, and an anneal on PET-MAD-S 1.6, 6 runs (100 atoms): 1,118 to 1,559 s each on 4 vCPUs (AMD EPYC).", "r²SCAN+rVV10 relaxation in VASP, 6 runs (100 atoms): 556 to 1,895 s each on 16 vCPUs (AMD EPYC).", "r²SCAN response to a field in VASP, 4 runs (100 atoms): 991 to 2,544 s each on 16 vCPUs (AMD EPYC, Intel Xeon).", "r²SCAN+rVV10 force constants in VASP, 4 runs (100 atoms): 548 to 1,164 s each on 16 vCPUs (AMD EPYC, Intel Xeon).", "r²SCAN+rVV10 elastic constants in VASP, 6 runs (100 atoms): 873 to 1,424 s each on 16 vCPUs (AMD EPYC).", "HSE06 levels in VASP, 4 runs (100 atoms): 132 to 187 s each on 16 vCPUs (AMD EPYC, Intel Xeon).", "r²SCAN optical spectrum in VASP, 4 runs (100 atoms): 387 to 1,063 s each on 16 vCPUs (AMD EPYC, Intel Xeon)."]}